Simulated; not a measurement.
{"formula": "Y4Sb3", "space_group": "I-43d", "property": "orbital make-up of the electronic states", "method": {"name": "r²SCAN+rVV10, with Löwdin's projections of the states", "program": "our DFT code", "known_error": "In our tests on 61 crystals, our DFT code and VASP agreed within 0.05 eV on a centre and 1 point on a share nine times in ten, but another choice of orbitals often changes a share by 10 to 60% of itself, and typically moves a centre by 0.1 eV, or by 0.3 for an early metal's d and 0.7 for a metal's p."}, "notes": ["Our DFT code projects the states on free atoms' orbitals, made orthogonal by Löwdin's method, and our own script averages over energy, so counts and shares are approximate.", "A shell's centre is the mean energy of the middle 80% of its filled states, over all its element's atoms, and its marks are the means around their 10% and 90% points. Its count includes its share of the bonds, so a formally empty shell has one too.", "Energies are from the Fermi level, and states are counted down to −17 eV. A shell may have gaps between its marks, so its centre is a mean and needn't be a level. Weight in a distant band can pull a mark far out, and the centre too.", "Densities of states are of both spins, and are converged to about 5%, except beside narrow peaks and in dips. Those at the Fermi level are averaged over about 0.1 eV, so beside a steep edge they take in its tail.", "The rest of the states lies in shells that aren't named, such as most elements' outer s, or in no orbital, as between the atoms. Most metals' empty p shells aren't projected on, so their neighbours' counts and shares take in part of that weight.", "The d shell of Y is wide enough to take in part of the neighbours' states, so its weight in the filled states and at the Fermi level can be too high.", "These states are calculated without spin–orbit coupling, which would split Sb 5p."], "caution": "The crystal's structure or ground state is in some doubt; see the notes after the results.", "structure": {"cell": {"a": 9.19}, "sites": [["Y", "16c", 0.0724, 0.0724, 0.0724], ["Sb", "12a", 0.375, 0, 0.25]], "relaxed_in": "r²SCAN+rVV10", "starting_structure": "a calculated one from the Materials Project"}, "values": {"filled_shells": {"Y 4d": {"electrons_per_atom": 2.2, "centre_eV": -2.45, "lower_mark_eV": null, "upper_mark_eV": -0.3}, "Sb 5s": {"electrons_per_atom": 1.5, "centre_eV": -9.92, "lower_mark_eV": -10.4, "upper_mark_eV": -9.0}, "Sb 5p": {"electrons_per_atom": 3.8, "centre_eV": -3.14, "lower_mark_eV": -4.6, "upper_mark_eV": -2.0}}, "states_at_the_fermi_level_per_eV_per_atom": 0.62, "mean_states_per_eV_per_atom_in_ranges_from_the_fermi_level": {"−1.5 to 0 eV": 0.3, "−0.3 to 0 eV": 0.47, "0 to 0.3 eV": 0.69, "0 to 1.5 eV": 0.71}, "shares_at_the_fermi_level_percent": {"Y 4d": 86, "Sb 5p": 5, "the rest": 8}, "states_at_the_fermi_level_per_eV_per_atom_of_its_element": {"Y 4d": 0.93, "Sb 5s": 0.007, "Sb 5p": 0.073}}, "ground_state": {"method": "r²SCAN+rVV10", "program": "our DFT code", "energy_above_hull_meV_per_atom": 34, "magnetic_order": "ferromagnetic"}, "notes_on_the_results": {"notes": ["Part of Y 4d lies far down, among the s bands, which pull its lower mark down to −7.2 eV, so that isn't given as a value.", "Within 1.5 eV of the Fermi level the density of states, per eV and atom and averaged over about 0.1 eV, is highest (0.99) at +0.55 eV. It stays above half of that from −0.08 to +0.88 eV. Within 1.5 eV of the Fermi level it is lowest (0.013) at −1.05 eV.", "The remaining notes are on the crystal's structure and ground state.", "DFT often gives a metal weak moments that the real one lacks, so this one's may not be real."]}, "run_times": {"this_property": ["Our DFT code, r²SCAN+rVV10 single point with density of states (14 atoms, 6×6×6 k-mesh, 10×10×10 k-mesh for the density of states, spin-polarised): 1.7 min on 16 vCPUs (AMD EPYC)."]}}